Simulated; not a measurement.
{"formula": "CsPbAsO4", "space_group": "P2_1/m", "property": "point defect", "of": {"defect": "Ba on Cs's site"}, "method": {"name": "r²SCAN supercell at one k-point, searched from several starting structures in PBEsol, corrected for its size, and set against HSE06's band edges", "program": "VASP 6.6.1, with our DFT code for the band edges and the permittivity, and pydefect 0.10.1 for the correction"}, "notes": ["Charges from +1 to −1 were calculated, in a supercell of 56 atoms whose images lie 10.3 Å apart. There, at one mean-value k-point, away from Γ, VASP relaxed ten defect structures with PBEsol, and then, with r²SCAN, the best at each charge that the defect held. A relaxation stops, often at its first step in the second functional, once it is predicted to gain under 4 meV more in the first or 8 meV in the second, and that gain is counted. One that runs out of steps may have up to 50 meV left. The size correction (after Kumagai and Oba) uses a static permittivity of 6.4 to 10.9 by axis.", "The band edges are HSE06's, by our DFT code, 4.7 eV apart. Aligned by the mean electrostatic potential, HSE06's valence-band top lies 0.54 eV below r²SCAN's, and its conduction-band bottom 0.23 eV above r²SCAN's, whose gap is 3.97 eV with the supercell's settings. These values leave out spin–orbit coupling, which narrows the ground state's gap by 0.23 eV. Unless it is said below, a deep level stays put while those edges move, so its depth changes by that edge's shift.", "Only the nearest neighbours are listed, so longer bonds may be left out.", "The remaining notes are on the crystal's structure and ground state.", "The gap in r²SCAN is typically 20 to 30% too narrow, by our tests.", "With spin–orbit coupling a gap in r²SCAN is usually too narrow, so it needn't be nearer the real one than the gap without."], "caution": "Some of these results are doubtful; see the notes after them.", "structure": {"cell": {"a": 6.554, "b": 6.004, "c": 8.106, "beta": 111.72}, "sites": [["Cs", "2e", 0.1963, 0.25, 0.4604], ["Pb", "2e", 0.2837, 0.25, 0.9967], ["As", "2e", 0.7668, 0.25, 0.8188], ["O", "2e", 0.9143, 0.25, 0.6882], ["O", "2e", 0.9483, 0.25, 0.0346], ["O", "4f", 0.3977, 0.5214, 0.2165]], "relaxed_in": "r²SCAN", "starting_structure": "a calculated one from the Alexandria database"}, "values": {"stable_charges": null, "transition_levels": null, "formation_energy_with_fermi_level_at_valence_band_top_eV": null, "formation_energy_with_fermi_level_in_mid_gap_eV": null}, "ground_state": {"method": "r²SCAN", "program": "our DFT code", "energy_above_hull_meV_per_atom": 18, "magnetic_order": "none"}, "notes_on_the_results": {"notes": ["The defect's levels aren't settled, since at a charge of −1 the whole cell rearranged. Started from the same rearrangement, the perfect supercell gains nothing that matters in PBEsol, so the rearrangement is the defect's own, and reaches too far for this cell.", "The study goes on without counting those runs of the defect, so none of the numbers below is settled. That leaves no calculated state at a charge of −1, though one there may be stable. It may lie far lower, so any formation energy below may be far too high, and any charge beyond those that were calculated is a guess. As the Fermi level rises through the gap, the defect's charge goes from +1 to 0. (+1/0) lies 3.61 eV above the valence-band top and 1.12 eV below the conduction-band bottom: its electron traps itself on and around one As (one with 4 O neighbours). That comes from the closed shell's own orbital, counted from the band edge, which avoids the self-interaction that spreads such a carrier. This level moves with that edge, so HSE06's shift is no part of its depth. In our tests an electron that spreads this far over its neighbours came out up to 1 eV deeper than in HSE06, where that charge often wasn't stable.", "At a charge of +1, it has 8 O at 2.76 to 3.10 Å, where Cs had 8 O at 3.06 to 3.27 Å. At a charge of 0 the defect has the trapped electron. 26% of its orbital is on one As, with 55% in all on three O nearby. The As's 4 bonds to O, of 1.68 to 1.74 Å, lengthen by between 0.08 and 0.10 Å. The As moves 0.28 Å relative to those neighbours.", "Formation energy, not settled: 0.61 eV with the Fermi level in mid-gap (−1.75 eV at the valence-band top and 1.86 eV at the conduction-band bottom), under the conditions of growth that favour the defect most, with chemical potentials, counted from the elements at 0 K, of −4.81 eV for Ba and −1.93 eV for Cs, in equilibrium with solid Ba₃(AsO₄)₂ from the Materials Project, solid Pb₈O₅(AsO₄)₂ from the Materials Project, solid Pb₂As₂O₅ from the Materials Project and solid CsBaAsO₄ (structure by analogy). Where the energy is below zero, the defect would form until it had moved the Fermi level.", "At a charge of 0 the defect can capture a hole from the valence-band top, which frees 3.61 eV. Its luminescence isn't settled, since its levels aren't, so these numbers are only for information. The atoms then move, by 6.2 amu^½ Å in mass-weighted distance, and give 2.13 eV to phonons, so the emission peaks at 1.49 eV. Of that relaxation, 0.42 eV is the correction for the cell's size, mostly for the ions' polarisation beyond it. The motion and its forces are only those within the cell. By the forces that set off that motion, the phonons' mean energy is 54 meV, and so the Huang–Rhys factor is 40. That makes the band 0.79 eV wide at half its height in the cold, and 0.90 eV at 300 K. The two states' parabolas cross 0.26 eV up, which is the classical barrier to capture without light. Any error in HSE06's gap passes into these energies.", "At a charge of −1 at least one starting structure didn't settle, or rearranged the whole cell, and is left out.", "These further numbers aren't settled. A state at a charge of −1 isn't counted, since the whole cell rearranged. If it is counted, then by r²SCAN's own states, at +1 and −1, without the trapped one, (+1/−1) lies 1.19 eV below the conduction-band bottom.", "The remaining notes are on the crystal's structure and ground state.", "The crystal lies 18 meV per atom above another structure of this formula, one built by analogy with a form of CsPbPO₄, in space group Pnma."], "on_the_method": {"known_error": "Twenty donors' levels were 0.15 eV from measured ones on average, but the seven deeper than 0.1 eV were 0.4 off and the worst 1.4; formation energies were 0.5 eV off for Schottky and Frenkel pairs, nearly all in halides, and a like calculation of neutral oxygen vacancies was 0.8 eV off."}}, "run_times": {"this_property": ["Our DFT code, r²SCAN single point (14 atoms, 36 k-points): 9 s on 4 vCPUs (Intel Xeon).", "Our DFT code, HSE06 single point with band energies (14 atoms, 3×3×3 k-mesh, bands at 4 k-points): 77 s on 16 vCPUs (Intel Xeon).", "Our DFT code, r²SCAN single point with band energies (14 atoms, 80 k-points, bands at 4 k-points): 16 s on 4 vCPUs (Intel Xeon).", "Our DFT code, r²SCAN DFPT Γ-point phonons, permittivity and Born charges with their ground state (14 atoms, 36 k-points, further k-points of its own for the field's response): 56 s on 16 vCPUs (Intel Xeon).", "pydefect, finite-size charge corrections, 16 runs: 2 s each on 4 vCPUs, summing to 32 s.", "Its runs, timed or not, include those on the perfect crystal, and any on an element, but not those behind its hull of competing phases."]}}